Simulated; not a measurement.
{"material": "amorphous Al₇₂Zr₂₁Sr₇ oxide", "family": "silicate glasses and oxynitrides", "design": {"base": "Al", "second": "Zr", "second_percent": 21, "third": "Sr", "third_percent": 7, "fourth": null, "fourth_percent": 0, "nitrogen": 0}, "nominal_atomic_percent": {"Al": 28.02, "O": 61.09, "Sr": 2.72, "Zr": 8.17}, "method": "One cell of this glass, which learned potentials quenched from the melt and DFT then relaxed. One cell's values scatter about the glass's. Springs kept the hot anions from pairing. So fast a quench leaves more disorder than a real glass has, and the composition may really crystallise or unmix. VASP then calculated the cells in r²SCAN+rVV10 at one k-point, without spin. A cell counts as relaxed if no force is over 0.15 eV/Å. A learned potential proposes how the ions follow a strain or a field, and directions in which it slides are pinned. That can leave one cell's modulus a fifth too high. The moduli are Voigt's averages, an upper bound. Neighbours are counted within 1.32 times the cation's usual distance to its three nearest anions, and their means are over the cations. The mean bond length averages each kind of bond's median. The formation energy is from the elements' crystals and molecules, whose runs had their own cutoff and k-meshes, with no correction. The electrons' responses are plain r²SCAN's. The spectrum is of independent electrons on a finer mesh, with the empty bands raised by HSE06's shift. Tauc's line is fitted where α is 30,000 to 200,000 per cm, and no gap is given where it ends well below the cells' lowest transitions. The index is at 633 nm, from ε∞ in a finite field, with that spectrum's dispersion.", "check_against_measurements": {"summary": "Against measurements on dense films and bulk glasses of oxides and oxynitrides, this method's mean error, and its root-mean-square error in a change, were: density 1% low and 5% (45 cases); Young's modulus 18% low and 21% (29 cases); index 1% high and 3% (34 cases); dielectric constant κ 3% low and 37% (76 cases); Tauc gap 13% low and 23% (31 cases, and 1 with no value). Over amorphous materials of all sorts, they were 1% high and 2% for 50 bond lengths, and 1% high and 13% for 53 coordination numbers. No formation energy or thermal conductivity was compared.", "properties": {"density": {"bar": "met", "least_change_taken_as_resolved": "12%"}, "Young's modulus": {"bar": "missed, with an error in a change of 21% (23% among films), against a bar of 11% and 64% for predicting no change", "least_change_taken_as_resolved": "26%"}, "refractive index": {"bar": "missed, with an error in a change of 4.1% among films, against a bar of 3.5% and 19% for predicting no change", "least_change_taken_as_resolved": "7%"}, "dielectric constant κ": {"bar": "missed, with an error in a change of 37% (45% among films), against a bar of 15% and 90% for predicting no change", "least_change_taken_as_resolved": "45%"}, "Tauc gap": {"bar": "missed, with an error in a change of 23%, against a bar of 9% and 39% for predicting no change", "least_change_taken_as_resolved": "26%"}, "mean bond length": {"bar": "missed, with an error in a change of 2.7% among films, against a bar of 2% and 22% for predicting no change", "least_change_taken_as_resolved": "4%"}, "mean coordination number": {"bar": "missed, with an error in a change of 13% (15% among films), against a bar of 10% and 69% for predicting no change", "least_change_taken_as_resolved": "17%"}}}, "atoms_in_the_cell": {"Al": 28, "O": 61, "Sr": 3, "Zr": 8}, "density_g_per_cm3": 3.837, "youngs_modulus_gpa": 127.46, "mean_coordination": 5.051, "mean_bond_length_angstrom": 1.982, "formation_energy_ev_per_atom": -3.318, "static_dielectric_constant": 11.865, "refractive_index": 1.798, "tauc_gap_ev": 5.714, "bulk_modulus_gpa": 93.147, "shear_modulus_gpa": 50.105, "electronic_dielectric_constant": 3.164, "hse06_gap_between_levels_at_gamma_ev": 5.239, "failures": [], "structure_from_the_learned_potential": {"cubic_cell_side_angstrom": 10.571, "positions_angstrom": {"Al": [[4.534, 5.985, 7.083], [1.593, 5.683, 3.651], [4.27, 0.804, 4.848], [10.041, 8.068, 4.055], [0.055, 2.972, 3.264], [2.407, 7.523, 8.663], [3.45, 5.199, 0.936], [2.758, 3.199, 3.182], [5.613, 9.699, 2.026], [4.405, 9.233, 7.555], [7.332, 5.614, 7.39], [7.892, 2.153, 4.338], [1.713, 0.664, 3.13], [1.175, 7.148, 0.448], [4.961, 7.759, 10.548], [2.778, 8.783, 2.435], [9.436, 0.36, 2.485], [8.732, 1.895, 10.421], [4.752, 3.08, 7.318], [0.757, 2.542, 0.564], [2.325, 4.693, 9.026], [3.428, 2.663, 10.176], [5.896, 4.409, 4.794], [9.511, 4.739, 0.497], [7.408, 8.406, 8.579], [1.136, 5.792, 6.794], [9.811, 3.971, 7.938], [5.219, 6.962, 2.837]], "O": [[9.987, 5.323, 6.389], [4.248, 9.875, 5.776], [7.905, 1.137, 2.888], [1.739, 7.432, 2.054], [10.28, 3.715, 1.685], [2.477, 8.819, 7.355], [3.354, 3.266, 8.44], [9.055, 8.685, 9.083], [9.869, 3.262, 9.88], [0.987, 4.339, 7.96], [4.065, 8.095, 9.099], [7.474, 7.29, 7.25], [2.812, 4.981, 2.564], [4.648, 7.591, 6.464], [5.893, 5.716, 3.733], [6.489, 0.047, 0.82], [2.939, 5.898, 7.793], [5.938, 2.636, 8.572], [5.16, 0.326, 3.272], [1.301, 3.901, 4.152], [6.382, 2.952, 3.941], [2.48, 6.171, 10.203], [7.608, 1.214, 5.736], [9.101, 3.435, 4.087], [0.773, 7.007, 8.024], [0.012, 1.156, 3.603], [4.716, 6.471, 1.168], [1.876, 1.493, 10.029], [6.235, 9.686, 8.031], [2.789, 1.615, 4.234], [5.76, 5.432, 8.271], [2.1, 6.246, 5.298], [7.154, 2.578, 0.399], [3.876, 7.86, 3.56], [0.518, 8.364, 5.462], [4.051, 0.114, 8.695], [0.262, 0.153, 7.697], [9.9, 1.13, 0.903], [4.698, 4.474, 6.123], [6.393, 8.27, 2.575], [2.103, 10.296, 1.628], [4.446, 1.853, 6.206], [1.631, 2.255, 2.136], [4.198, 9.07, 1.061], [4.455, 1.392, 0.269], [2.167, 9.665, 3.923], [10.281, 6.274, 0.333], [8.071, 0.984, 9.085], [6.601, 7.86, 10.063], [7.309, 4.811, 5.827], [8.842, 9.517, 6.474], [9.657, 9.215, 2.751], [10.512, 6.311, 3.575], [4.599, 4.115, 0.042], [4.34, 2.958, 2.488], [9.86, 2.537, 6.977], [8.241, 4.612, 8.484], [8.475, 7.344, 4.489], [2.115, 3.836, 0.083], [7.813, 5.183, 0.591], [1.558, 8.589, 9.986]], "Sr": [[8.427, 7.796, 1.002], [6.776, 8.818, 5.359], [1.739, 1.861, 6.914]], "Zr": [[10.415, 8.807, 7.509], [2.726, 8.338, 5.358], [5.917, 1.954, 2.072], [6.522, 4.312, 9.913], [5.957, 0.736, 9.448], [2.733, 10.27, 10.273], [8.862, 0.826, 7.208], [8.97, 5.434, 4.723]]}}, "structure_relaxed_by_dft": {"cubic_cell_side_angstrom": 10.563, "positions_angstrom": {"Al": [[4.523, 5.983, 7.076], [1.588, 5.653, 3.68], [4.28, 0.797, 4.84], [10.037, 8.048, 4.042], [0.068, 2.969, 3.265], [2.402, 7.513, 8.662], [3.428, 5.183, 0.937], [2.768, 3.194, 3.194], [5.615, 9.691, 2.016], [4.396, 9.226, 7.559], [7.332, 5.606, 7.389], [7.897, 2.152, 4.328], [1.721, 0.666, 3.13], [1.166, 7.148, 0.451], [4.954, 7.748, 10.542], [2.776, 8.785, 2.433], [9.439, 0.355, 2.479], [8.727, 1.896, 10.413], [4.758, 3.07, 7.313], [0.759, 2.546, 0.57], [2.33, 4.684, 9.016], [3.423, 2.654, 10.161], [5.881, 4.392, 4.795], [9.506, 4.734, 0.503], [7.404, 8.395, 8.569], [1.121, 5.788, 6.793], [9.8, 3.977, 7.929], [5.209, 6.948, 2.832]], "O": [[9.959, 5.327, 6.399], [4.227, 9.875, 5.783], [7.904, 1.128, 2.881], [1.728, 7.447, 2.05], [10.287, 3.725, 1.693], [2.471, 8.812, 7.356], [3.349, 3.248, 8.42], [9.051, 8.696, 9.073], [9.866, 3.26, 9.881], [0.983, 4.336, 7.955], [4.059, 8.091, 9.095], [7.486, 7.281, 7.238], [2.788, 4.978, 2.566], [4.64, 7.59, 6.462], [5.889, 5.721, 3.757], [6.49, 0.038, 0.804], [2.936, 5.895, 7.794], [5.937, 2.648, 8.575], [5.156, 0.323, 3.263], [1.315, 3.875, 4.184], [6.403, 2.966, 3.911], [2.465, 6.168, 10.196], [7.602, 1.223, 5.727], [9.108, 3.429, 4.084], [0.766, 7.004, 8.022], [0.014, 1.152, 3.609], [4.699, 6.458, 1.167], [1.873, 1.498, 10.031], [6.228, 9.67, 8.026], [2.796, 1.611, 4.243], [5.754, 5.438, 8.263], [2.101, 6.233, 5.311], [7.154, 2.584, 0.401], [3.873, 7.851, 3.558], [0.518, 8.347, 5.452], [4.052, 0.122, 8.691], [0.268, 0.161, 7.671], [9.899, 1.141, 0.908], [4.683, 4.471, 6.122], [6.384, 8.253, 2.56], [2.112, 10.302, 1.626], [4.527, 1.86, 6.168], [1.632, 2.262, 2.147], [4.196, 9.061, 1.058], [4.46, 1.4, 0.271], [2.175, 9.668, 3.922], [10.268, 6.27, 0.326], [8.065, 0.98, 9.085], [6.593, 7.825, 10.043], [7.295, 4.78, 5.839], [8.833, 9.508, 6.457], [9.661, 9.204, 2.741], [10.508, 6.289, 3.587], [4.579, 4.119, 0.024], [4.343, 2.975, 2.491], [9.847, 2.543, 6.968], [8.238, 4.617, 8.498], [8.458, 7.335, 4.455], [2.115, 3.836, 0.083], [7.805, 5.177, 0.617], [1.551, 8.582, 9.978]], "Sr": [[8.417, 7.794, 0.998], [6.77, 8.81, 5.345], [1.714, 1.892, 6.851]], "Zr": [[10.408, 8.802, 7.502], [2.723, 8.334, 5.359], [5.927, 1.959, 2.066], [6.507, 4.33, 9.919], [5.955, 0.738, 9.438], [2.725, 10.263, 10.258], [8.852, 0.824, 7.201], [8.938, 5.43, 4.718]]}}, "run_times": ["melt and quench on the learned potential PET-MAD-S 1.6 (with VASP's single points, to correct its pressure), 6 runs (98 to 101 atoms): 5,720 to 7,147 s each on 4 vCPUs (AMD EPYC).", "r²SCAN+rVV10 relaxation in VASP, 6 runs (98 to 101 atoms): 205 to 858 s each on 16 vCPUs (AMD EPYC, Intel Xeon).", "r²SCAN response to a field in VASP, 4 runs (98 to 100 atoms): 761 to 1,545 s each on 16 vCPUs (AMD EPYC, Intel Xeon).", "r²SCAN+rVV10 force constants in VASP, 4 runs (98 to 100 atoms): 473 to 735 s each on 16 vCPUs (AMD EPYC, Intel Xeon).", "r²SCAN+rVV10 elastic constants in VASP, 6 runs (98 to 101 atoms): 705 to 1,157 s each on 16 vCPUs (AMD EPYC, Intel Xeon).", "HSE06 levels in VASP, 4 runs (98 to 100 atoms): 119 to 288 s each on 16 vCPUs (AMD EPYC, Intel Xeon).", "r²SCAN optical spectrum in VASP, 4 runs (98 to 100 atoms): 515 to 863 s each on 16 vCPUs (AMD EPYC)."]}